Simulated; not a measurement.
{"series": "dissociative adsorption, as the crystal changes (reaction: SbH₃(g) → SbH₂* + H*; face: (001)-2×1; cover of the other sites: H; site: the two atoms of one dimer)", "what_changes": "the crystal", "about": "These values are gathered from the members' own records, and the series may have further members that aren't given here. A pair of members is compared in the methods that have both. The methods disagree on it if two put it in opposite orders, each by more than any stated margin, and it's otherwise too close to tell if one is within that margin. Signs are counted likewise. A percentage is null where the mean size is within the margin. Agreement between methods doesn't show that they're right.", "quantities": [{"quantity": "the barrier from the lowest earlier minimum on the surface to the saddle, in eV"}, {"quantity": "the largest rise on the whole way from the reactants to the products, any desorption included, in eV"}, {"quantity": "the saddle's energy from the gas, in eV"}, {"quantity": "the adsorption energy, in eV", "methods_and_checks": ["Plane-wave PAW DFT on slabs in the DFT code, with no zero-point terms. A learned potential proposed the structures, r²SCAN+rVV10 converged them, and any other method is a single point on those. This sort of step missed our check against measurements. Against 3 measured activation energies of hydrides' and HCl's sticking on Si(001) and Ge(001), with zero-point terms added and the lowest of our mechanisms for each, r²SCAN+rVV10 was off by 0.33 eV on average (98% of their mean size), and too low in each. On the same structures the error was 0.26 eV (77%) in HSE06-D3(BJ), 0.21 eV (62%) in rev-vdW-DF2, 0.19 eV (57%) in RPBE. An apparent activation energy of sticking is only a rough measure of the saddle's energy from the gas. RPBE has no dispersion term, so can put a state that dispersion binds, as it does a large adsorbed molecule, far too high. The methods' agreement is therefore also counted without it. A value “on a cluster” is a hybrid's on the slab, corrected to the named method on a cluster that is cut from it, and so isn't independent of that hybrid's."], "members": [{"member": "Ge, at the two atoms of one dimer (bare Ge and bare Ge)", "r²SCAN+rVV10": -0.74, "HSE06-D3(BJ)": -0.95, "rev-vdW-DF2": -0.62, "RPBE": -0.2, "ωB97M-V on a cluster": -0.86}, {"member": "Si, at the two atoms of one dimer (bare Si and bare Si)", "r²SCAN+rVV10": -0.76, "CCSD(T) on a cluster": -0.79, "HSE06-D3(BJ)": -1.0, "rev-vdW-DF2": -0.66, "RPBE": -0.26, "ωB97M-V on a cluster": -0.88}], "agreement": {"margin": 0.03, "all methods but RPBE and ωB97M-V on a cluster and CCSD(T) on a cluster": {"on_each_member's_sign": {"agree": 2, "disagree": 0}, "on_each_pair's_order": {"agree": 0, "disagree": 0, "too_close_to_tell": 1}}, "all methods": {"on_each_member's_sign": {"agree": 2, "disagree": 0}, "on_each_pair's_order": {"agree": 0, "disagree": 0, "too_close_to_tell": 1}}, "HSE06-D3(BJ) against r²SCAN+rVV10": {"on_each_member's_sign": {"agree": 2, "disagree": 0}, "on_each_pair's_order": {"agree": 0, "disagree": 0, "too_close_to_tell": 1}, "mean_difference": -0.225, "mean_absolute_difference_as_percent_of_the_mean_size": 30.0, "mean_absolute_difference_in_changes_between_members_as_percent_of_their_mean_size": null}, "rev-vdW-DF2 against r²SCAN+rVV10": {"on_each_member's_sign": {"agree": 2, "disagree": 0}, "on_each_pair's_order": {"agree": 0, "disagree": 0, "too_close_to_tell": 1}, "mean_difference": 0.11, "mean_absolute_difference_as_percent_of_the_mean_size": 14.7, "mean_absolute_difference_in_changes_between_members_as_percent_of_their_mean_size": null}, "RPBE against r²SCAN+rVV10": {"on_each_member's_sign": {"agree": 2, "disagree": 0}, "on_each_pair's_order": {"agree": 0, "disagree": 0, "too_close_to_tell": 1}, "mean_difference": 0.52, "mean_absolute_difference_as_percent_of_the_mean_size": 69.3, "mean_absolute_difference_in_changes_between_members_as_percent_of_their_mean_size": null}, "ωB97M-V on a cluster against r²SCAN+rVV10": {"on_each_member's_sign": {"agree": 2, "disagree": 0}, "on_each_pair's_order": {"agree": 0, "disagree": 0, "too_close_to_tell": 1}, "mean_difference": -0.12, "mean_absolute_difference_as_percent_of_the_mean_size": 16.0, "mean_absolute_difference_in_changes_between_members_as_percent_of_their_mean_size": null}}}, {"quantity": "the reaction energy, in eV", "methods_and_checks": ["Plane-wave PAW DFT on slabs in the DFT code, with no zero-point terms. A learned potential proposed the structures, r²SCAN+rVV10 converged them, and any other method is a single point on those. This sort of step missed our check against measurements. Against 3 measured activation energies of hydrides' and HCl's sticking on Si(001) and Ge(001), with zero-point terms added and the lowest of our mechanisms for each, r²SCAN+rVV10 was off by 0.33 eV on average (98% of their mean size), and too low in each. On the same structures the error was 0.26 eV (77%) in HSE06-D3(BJ), 0.21 eV (62%) in rev-vdW-DF2, 0.19 eV (57%) in RPBE. An apparent activation energy of sticking is only a rough measure of the saddle's energy from the gas. RPBE has no dispersion term, so can put a state that dispersion binds, as it does a large adsorbed molecule, far too high. The methods' agreement is therefore also counted without it. A value “on a cluster” is a hybrid's on the slab, corrected to the named method on a cluster that is cut from it, and so isn't independent of that hybrid's."], "members": [{"member": "Ge, at the two atoms of one dimer (bare Ge and bare Ge)", "r²SCAN+rVV10": -2.12, "HSE06-D3(BJ)": -2.26, "rev-vdW-DF2": -1.73, "RPBE": -1.34, "ωB97M-V on a cluster": -2.23}, {"member": "Si, at the two atoms of one dimer (bare Si and bare Si)", "r²SCAN+rVV10": -2.78, "CCSD(T) on a cluster": -2.83, "HSE06-D3(BJ)": -2.91, "rev-vdW-DF2": -2.54, "RPBE": -2.13, "ωB97M-V on a cluster": -2.87}], "agreement": {"margin": 0.03, "all methods but RPBE and ωB97M-V on a cluster and CCSD(T) on a cluster": {"on_each_member's_sign": {"agree": 2, "disagree": 0}, "on_each_pair's_order": {"agree": 1, "disagree": 0}}, "all methods": {"on_each_member's_sign": {"agree": 2, "disagree": 0}, "on_each_pair's_order": {"agree": 1, "disagree": 0}}, "HSE06-D3(BJ) against r²SCAN+rVV10": {"on_each_member's_sign": {"agree": 2, "disagree": 0}, "on_each_pair's_order": {"agree": 1, "disagree": 0}, "mean_difference": -0.135, "mean_absolute_difference_as_percent_of_the_mean_size": 5.5, "mean_absolute_difference_in_changes_between_members_as_percent_of_their_mean_size": 1.5}, "rev-vdW-DF2 against r²SCAN+rVV10": {"on_each_member's_sign": {"agree": 2, "disagree": 0}, "on_each_pair's_order": {"agree": 1, "disagree": 0}, "mean_difference": 0.315, "mean_absolute_difference_as_percent_of_the_mean_size": 12.9, "mean_absolute_difference_in_changes_between_members_as_percent_of_their_mean_size": 22.7}, "RPBE against r²SCAN+rVV10": {"on_each_member's_sign": {"agree": 2, "disagree": 0}, "on_each_pair's_order": {"agree": 1, "disagree": 0}, "mean_difference": 0.715, "mean_absolute_difference_as_percent_of_the_mean_size": 29.2, "mean_absolute_difference_in_changes_between_members_as_percent_of_their_mean_size": 19.7}, "ωB97M-V on a cluster against r²SCAN+rVV10": {"on_each_member's_sign": {"agree": 2, "disagree": 0}, "on_each_pair's_order": {"agree": 1, "disagree": 0}, "mean_difference": -0.1, "mean_absolute_difference_as_percent_of_the_mean_size": 4.1, "mean_absolute_difference_in_changes_between_members_as_percent_of_their_mean_size": 3.0}}}]}